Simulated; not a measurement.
{"formula": "Rh4SiB", "space_group": "C2/c", "property": "orbital make-up of the electronic states", "method": {"name": "r²SCAN, with Löwdin's projections of the states", "program": "our DFT code", "known_error": "In our tests on 61 crystals, our DFT code and VASP agreed within 0.05 eV on a centre and 1 point on a share nine times in ten, but another choice of orbitals often changes a share by 10 to 60% of itself, and typically moves a centre by 0.1 eV, or by 0.3 for an early metal's d and 0.7 for a metal's p."}, "notes": ["Our DFT code projects the states on free atoms' orbitals, made orthogonal by Löwdin's method, and our own script averages over energy, so counts and shares are approximate.", "A shell's centre is the mean energy of the middle 80% of its filled states, over all its element's atoms, and its marks are the means around their 10% and 90% points. Its count includes its share of the bonds, so a formally empty shell has one too.", "Energies are from the Fermi level, and states are counted down to −12 eV, or −17 for Si 3p and B 2p. A shell may have gaps between its marks, so its centre is a mean and needn't be a level. Weight in a distant band can pull a mark far out, and the centre too.", "Densities of states are of both spins, and are converged to about 5%, except beside narrow peaks and in dips. Those at the Fermi level are averaged over about 0.1 eV, so beside a steep edge they take in its tail.", "The rest of the states lies in shells that aren't named, such as most elements' outer s, or in no orbital, as between the atoms. Most metals' empty p shells aren't projected on, so their neighbours' counts and shares take in part of that weight."], "structure": {"cell": {"a": 6.98, "b": 10.973, "c": 5.323, "beta": 129.28}, "sites": [["Rh", "8f", 0.1795, 0.2326, 0.1988], ["Rh", "8f", 0.2441, 0.02, 0.738], ["Si", "4e", 0, 0.6279, 0.25], ["B", "4e", 0, 0.0927, 0.25]], "relaxed_in": "r²SCAN", "starting_structure": "a calculated one from the Alexandria database"}, "values": {"filled_shells": {"Rh 4d": {"electrons_per_atom": 8.3, "centre_eV": -2.8, "lower_mark_eV": -5.5, "upper_mark_eV": -0.7}, "Si 3p": {"electrons_per_atom": 2.6, "centre_eV": -4.46, "lower_mark_eV": -6.0, "upper_mark_eV": -1.8}, "B 2p": {"electrons_per_atom": 2.3, "centre_eV": -4.33, "lower_mark_eV": -5.9, "upper_mark_eV": -1.5}}, "states_at_the_fermi_level_per_eV_per_atom": 0.56, "mean_states_per_eV_per_atom_in_ranges_from_the_fermi_level": {"−1.5 to 0 eV": 1.08, "−0.3 to 0 eV": 0.58, "0 to 0.3 eV": 0.59, "0 to 1.5 eV": 0.39}, "shares_at_the_fermi_level_percent": {"Rh 4d": 88, "B 2p": 2, "Si 3p": 2, "the rest": 7}, "states_at_the_fermi_level_per_eV_per_atom_of_its_element": {"Rh 4d": 0.73, "Si 3p": 0.079, "B 2p": 0.081}}, "ground_state": {"method": "r²SCAN", "program": "our DFT code", "energy_above_hull_meV_per_atom": 42, "magnetic_order": "none"}, "notes_on_the_results": {"notes": ["Within 1.5 eV of the Fermi level the density of states, per eV and atom and averaged over about 0.1 eV, is highest (1.44) at the lower end of that range. Within 1.5 eV of the Fermi level it is lowest (0.23) at +1.45 eV."]}, "run_times": {"this_property": ["Our DFT code, r²SCAN single point with density of states (12 atoms, 8×8×8 k-mesh, 14×14×14 k-mesh for the density of states): 88 s on 16 vCPUs (Intel Xeon)."]}}